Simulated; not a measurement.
{"formula": "TlCe2CuS4", "space_group": "Cmcm", "property": "magnetic ordering temperature, exchange couplings and magnons", "method": {"name": "r²SCAN fit to collinear orders' energies, with a classical Monte Carlo", "program": "The DFT code and UppASD 6.0.2", "known_error": "Our tests had too few crystals with such spins to give its error."}, "notes": ["These values belong to the calculated collinear order, which may well not be the real one, and another order would have others.", "The couplings are from the energies of collinear orders, with the relaxed crystal held. 17 runs were made, in cells of up to 32 atoms. The k-meshes have 20 to 48 points.", "The Curie–Weiss temperature is much rougher than an ordering temperature, and can have the wrong sign where couplings compete.", "With the same couplings, quantum spins S would have mean-field and Curie–Weiss temperatures (S + 1)/S times as large as these classical ones.", "The remaining notes are on the crystal's structure and ground state.", "r²SCAN leaves the 4f electron of trivalent Ce at the Fermi level, which can make an insulator a metal. A partly filled 4f shell has several states in r²SCAN, and a calculation can end in one that is up to 0.1 eV per atom above the lowest.", "Beside the open 4f shell of trivalent Ce, Eu or Yb, the gap in r²SCAN usually opens at the 4f levels, and was 4 to 8 times too narrow in our tests on five oxides.", "r²SCAN can choose the wrong magnetic order, or give one to a crystal that really has none."], "caution": "Some of these results are doubtful; see the notes after them.", "structure": {"cell": {"a": 4.108, "b": 14.073, "c": 14.039}, "sites": [["Tl", "4c", 0, 0.1039, 0.25], ["Ce", "8f", 0, 0.3657, 0.0607], ["Cu", "4c", 0, 0.8342, 0.25], ["S", "4a", 0, 0, 0], ["S", "4c", 0, 0.4245, 0.25], ["S", "8f", 0, 0.2612, 0.615]], "relaxed_in": "r²SCAN", "starting_structure": "a calculated one from the Alexandria database"}, "values": {"neel_temperature_K": null}, "ground_state": {"method": "r²SCAN", "program": "dft", "energy_above_hull_meV_per_atom": 1, "magnetic_order": "antiferromagnetic", "kind_of_order_is_decided_in_this_method": false}, "notes_on_the_results": {"notes": ["Those differ slightly, which adds to the error of any difference between the runs, and can by itself fail a check.", "The fit is too poor for any of the figures below to be given as a value. Such a misfit comes from couplings of more than two spins, from orbitals that are filled differently in different orders, or from longer couplings than could be fitted.", "They are fitted to E = −Σ J e·e over pairs of unit vectors, so a positive J favours parallel spins. There are 7 couplings, out to 7.3 Å, which take in those of longer bonds. Of the couplings, 6 are too small to tell from none, and taken as none. The fit has no separate term for one bond within that reach, at 7.18 Å, so its coupling is either missing or taken in by others. The model lacks a coupling between spins two steps apart along a row of neighbours, at 8.2 Å, which no order in a merely doubled cell can show. The fit misses the energies by 37 meV per spin, where those energies span 160 meV per spin. The spins are Ce 1.0 μB, by the orders' net moments. Spin–orbit coupling is left out, and the functional describes the f moments of Ce badly, so what follows may be far from the truth.", "The chief couplings in meV, each with the first atom's number of such neighbours and how their spins lie: Ce–Ce +32.1 (2 at 4.21 Å, half opposed).", "All of one atom's couplings add up to: Ce 0.00 meV. In such a sum each counts as positive where it favours this order. In the model, parallel spins lie 32 meV per spin below this order, with the structure held.", "Cooled in UppASD, the model ends in a spiral or canted state, 32 meV per spin below this order. In that state the Ce–Ce pairs at 4.21 Å that are opposed in this order have a mean cosine of +1.00. The gain is under twice what the fit misses its own energies by, so it doesn't show which state is really lower.", "In a classical Monte Carlo (UppASD) it is disordered even at a twenty-fifth of the 248 K of mean field, so no ordering temperature or magnons are given. Its couplings of over a twentieth of the strongest join the spins only into chains. The Curie–Weiss temperature is +248 K for these classical spins.", "The remaining notes are on the crystal's structure and ground state.", "The magnetic order is undecided, since the lowest states are too close to rank with confidence.", "The gap depends on the order: in r²SCAN and on the same k-points, another state, with a net moment of 2.0 μB per formula unit, has a gap that is 0.13 eV narrower.", "The ground state's band edges weren't searched for again with spin–orbit coupling, so its gap with that may be too wide."]}, "run_times": {"this_property": ["r²SCAN single point, 8 runs (spin-polarised): from 18 s (32 atoms, 20 k-points) to 97 s (32 atoms, 40 k-points) on 16 vCPUs, summing to 7.1 min.", "r²SCAN single point, 2 runs (16 atoms, 48 k-points, spin-polarised): 89 s to 1.9 min each on 4 vCPUs (Intel Xeon).", "r²SCAN single point (16 atoms, 48 k-points, spin-polarised): 13 min on 4 vCPUs (Intel Xeon).", "r²SCAN single point, 6 runs (32 atoms, spin-polarised): from 52 s to 6.4 min (both of those: 24 k-points) on 16 vCPUs, summing to 22 min.", "UppASD, classical Heisenberg Monte Carlo temperature scan with the model's ground state (8 spins and 8 couplings per cell, supercells of some thousands of spins): 33 s on 16 vCPUs (AMD EPYC).", "Together these used 9.0 vCPU-hours."]}}